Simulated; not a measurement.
{"formula": "CaAg4F6", "space_group": "P1", "property": "Seebeck coefficient against doping and temperature", "of": {"carriers": "electrons"}, "method": {"name": "Boltzmann equation at a constant relaxation time, on r²SCAN's bands with spin–orbit coupling", "program": "The DFT code and BoltzTraP2 26.3.1", "known_error": "In our only tests with gaps over 1 eV in r²SCAN, on three oxides and TiCoSb, whose gaps reach 2.2 eV, it fell short of all 14 measured coefficients, typically by a third."}, "notes": ["BoltzTraP2 interpolated the bands from 286 k-points that symmetry leaves distinct, and misses further points near the edges by about 1 meV.", "Each mass is that of one parabolic band with as many electrons and the same conductivity or Seebeck coefficient. Those are of the electrons alone, and count the undoped crystal's own among them.", "The values without an axis are for grains of all orientations side by side. In so low a symmetry the axes are the conductivity's principal ones, which are found anew at each doping and temperature.", "While one sign of carrier conducts, the coefficient depends on how the relaxation time changes with energy, and not on its length. The second set of values has scattering in proportion to the density of states, which in doped crystals missed measurements by more, nearly always falling short, and sometimes had the wrong sign.", "The highest power factor is sought among the dopings of 10¹⁷ to 10²¹ per cm³ that give the coefficient the carriers' own sign, and leave the Fermi level within 0.5 eV of the gap.", "Doping only moves the Fermi level in the static crystal's bands, which is crude at 10²¹ per cm³. Phonon drag and polarons are left out, and whether the crystal can be so doped or so heated isn't calculated.", "The remaining notes are on the crystal's structure and ground state.", "r²SCAN puts Cu's and Ag's filled d levels too high, so such a compound's gap is typically 1 to 2 eV too narrow, and can close."], "caution": "Some of these results are doubtful; see the notes after them.", "values": {"net_doping_per_cm3": [1e+18, 1e+19, 1e+20, 1e+21], "seebeck_coefficient_microvolt_per_K": {"300 K": [-422, -230, -78, null], "600 K": [-512, -316, -138, null], "900 K": [-529, -368, -182, null]}, "seebeck_coefficient_with_scattering_by_density_of_states_microvolt_per_K": {"300 K": [-372, -185, -51, null], "600 K": [-463, -268, -99, null], "900 K": [-488, -318, -137, null]}, "seebeck_coefficient_by_axis_microvolt_per_K": {"best conducting": {"300 K": [-421, -229, -77, null], "600 K": [-511, -315, -137, null], "900 K": [-533, -367, -181, null]}, "second": {"300 K": [-422, -230, -78, null], "600 K": [-513, -317, -139, null], "900 K": [-524, -370, -184, null]}, "third": {"300 K": [-422, -229, -78, null], "600 K": [-512, -316, -137, null], "900 K": [-531, -367, -181, null]}}, "conductivity_over_relaxation_time_1e18_per_ohm_m_s": {"300 K": [0.049, 0.48, 4.7, null], "600 K": [0.047, 0.47, 4.6, null], "900 K": [0.063, 0.46, 4.5, null]}, "conductivity_over_relaxation_time_by_axis_1e18_per_ohm_m_s": {"best conducting": {"300 K": [0.055, 0.54, 5.2, null], "600 K": [0.053, 0.53, 5.1, null], "900 K": [0.07, 0.51, 5.0, null]}, "second": {"300 K": [0.05, 0.49, 4.8, null], "600 K": [0.048, 0.48, 4.7, null], "900 K": [0.066, 0.48, 4.6, null]}, "third": {"300 K": [0.042, 0.41, 4.0, null], "600 K": [0.04, 0.4, 3.9, null], "900 K": [0.054, 0.39, 3.8, null]}}, "undoped_seebeck_coefficient_microvolt_per_K": {"600 K": -814, "900 K": -562}, "undoped_seebeck_coefficient_with_scattering_by_density_of_states_microvolt_per_K": {"600 K": -828, "900 K": -543}, "undoped_seebeck_coefficient_by_axis_microvolt_per_K": {"best conducting": {"600 K": -826, "900 K": -576}, "second": {"600 K": -781, "900 K": -539}, "third": {"600 K": -839, "900 K": -572}}, "undoped_conductivity_over_relaxation_time_1e18_per_ohm_m_s": {"600 K": 0.0007, "900 K": 0.034}, "undoped_conductivity_over_relaxation_time_by_axis_1e18_per_ohm_m_s": {"best conducting": {"600 K": 0.00077, "900 K": 0.037}, "second": {"600 K": 0.00073, "900 K": 0.035}, "third": {"600 K": 0.00059, "900 K": 0.028}}, "undoped_carriers_of_each_sign_per_cm3": {"600 K": 1.4e+16, "900 K": 7.2e+17}, "fermi_level_above_the_conduction_band_bottom_eV": {"300 K": [-0.06, 0.01, 0.13, null], "600 K": [-0.18, -0.05, 0.11, null], "900 K": [-0.29, -0.13, 0.08, null]}, "conductivity_mass_in_electron_masses": {"300 K": [0.58, 0.58, 0.6, null], "600 K": [0.6, 0.6, 0.61, null], "900 K": [0.61, 0.62, 0.63, null]}, "seebeck_mass_in_electron_masses": {"300 K": [0.57, 0.57, 0.58, null], "600 K": [0.58, 0.58, 0.58, null], "900 K": [0.58, 0.58, 0.59, null]}, "highest_power_factor_over_relaxation_time_1e10_W_per_m_K2_s": {"300 K": 3.2, "600 K": 8.7, "900 K": 16}, "doping_at_that_power_factor_per_cm3": {"300 K": 4e+19, "600 K": 1e+20, "900 K": 2e+20}, "seebeck_coefficient_at_that_power_factor_microvolt_per_K": {"300 K": -134, "600 K": -133, "900 K": -136}, "gap_of_these_bands_eV": 1.04}, "structure": {"cell": {"a": 3.437, "b": 6.645, "c": 7.071, "alpha": 94.15, "beta": 100.74, "gamma": 92.84}, "sites": [["Ag", "1a", 0, 0, 0], ["Ag", "1a", -0.1061, 0.3175, 0.67], ["Ag", "1a", 0.5626, 0.6066, 0.9673], ["Ag", "1a", 0.6394, 0.2778, 0.2509], ["Ca", "1a", 0.3336, 0.808, 0.514], ["F", "1a", -0.1791, 0.0037, 0.4287], ["F", "1a", 0.0619, 0.3574, 1.0188], ["F", "1a", 0.4541, 0.0646, 0.7659], ["F", "1a", 0.2067, 0.7574, 0.1833], ["F", "1a", 0.2684, 0.4583, 0.4538], ["F", "1a", 0.9, 0.7034, 0.7103]], "relaxed_in": "r²SCAN", "starting_structure": "a calculated one from the Alexandria database"}, "ground_state": {"method": "r²SCAN", "program": "dft", "energy_above_hull_meV_per_atom": 52, "magnetic_order": "none"}, "notes_on_the_results": {"notes": ["The undoped crystal's own electrons and holes change the coefficient by 10 μV/K or more up to 10¹⁸ per cm³ at 900 K, and the second set's often at heavier doping and lower temperature too. Those values hang on the gap, and on giving electrons and holes the same relaxation time. r²SCAN usually makes a gap too narrow. HSE06 gives these bands a gap of 2.35 eV.", "The bands have a gap of 1.04 eV, against a gap of 1.11 eV without spin–orbit coupling.", "Within 0.3 eV of their bottom, the conduction bands have minima at Γ (one valley).", "The undoped values hang on the gap, and the coefficient above all on the assumption that electrons and holes have the same relaxation time. At 600 K they hold only for a perfect crystal, since a real one's defects can outnumber so few carriers. At 600 K the coefficient can be tens of μV/K off, since the sums count no state over 18 kT from the Fermi level. At 300 K the gap is too wide for the sums to give them.", "A null Seebeck coefficient at one doping is where the Fermi level would lie over 0.5 eV beyond the gap, which wasn't calculated.", "The remaining notes are on the crystal's structure and ground state.", "The crystal's relaxation moved far from the starting structure."]}, "run_times": {"this_property": ["r²SCAN+SOC single point with band energies, 3 runs (11 atoms, 72 k-points): from 21 s (bands at 43 k-points) to 83 s (bands at 133 k-points) on 16 vCPUs (Intel Xeon), summing to 2.8 min.", "BoltzTraP2, band interpolation and Boltzmann transport (11 atoms, 26 bands, 286 irreducible k-points): 16 s on 4 vCPUs (Intel Xeon).", "BoltzTraP2, band interpolation and search for valleys (11 atoms, 26 bands, 286 irreducible k-points): 6 s on 4 vCPUs (Intel Xeon).", "Together these used 47 vCPU-minutes."]}}